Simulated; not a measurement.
{"formula": "MgZrRhIr", "space_group": "F-43m", "property": "optical response and colour of a metal", "method": {"name": "r²SCAN", "program": "dft", "known_error": "In our tests on 21 metals, its reflectance near 633 nm missed the measured one by 4 percentage points in the median, but by 19 to 28 in copper, TiN and AuAl₂, and in an earlier test by 38 in VN."}, "notes": ["The spectrum is that of independent particles, without local fields or spin–orbit coupling. The free electrons' damping isn't calculated, but taken as 0.1 eV. The transitions between bands are smeared by 0.1 eV, and their lifetimes, which would smooth peaks and dips, are left out.", "A reflectance is a flat surface's at normal incidence, and the colour is that of its mirror reflection in daylight. They and ε are means over polarisations. The film is free-standing and has that mean ε, and the sunlight is AM1.5G. The sphere is far smaller than the wavelength, and a value for a range is a mean over photon energy. The dip is the lowest clear local minimum from 390 to 750 nm, and its place is only rough.", "The lowest plasmon is taken as the first energy at which ε₁ rises through zero with an ε₂ under 2, or under 5 if that zero is sharp. The strongest peak of energy loss can lie far higher. Over 8 eV ε₁ often grazes zero, so the plasmon can be many eV wide, and another zero could have counted. Its energy hasn't been tested against measurement."], "structure": {"cell": {"a": 6.377}, "sites": [["Mg", "4a", 0, 0, 0], ["Zr", "4b", 0.5, 0.5, 0.5], ["Rh", "4c", 0.25, 0.25, 0.25], ["Ir", "4d", 0.75, 0.75, 0.75]], "relaxed_in": "r²SCAN", "starting_structure": "a calculated one from the Open Quantum Materials Database"}, "values": {"unscreened_plasma_energy_of_free_electrons_eV": 2.73, "lowest_plasmon_eV": 13.94, "interband_onset_eV": null, "reflectance_percent": {"450 nm": 38, "550 nm": 47, "633 nm": 54, "650 nm": 55}, "permittivity_at_633_nm": {"ε1": -3.5, "ε2": 14}, "dip_in_reflectance": {"wavelength_nm": 460, "reflectance_percent": 36}, "interband_ε2": {"0.5 eV": 108, "0.75 eV": 77, "1 eV": 59, "1.25 eV": 39, "1.5 eV": 24, "2 eV": 14, "3 eV": 13, "5 eV": 13}, "plasmonic_quality_−ε1/ε2_at_633_nm": 0.25, "colour_CIELAB": {"L*": 74, "a*": 2, "b*": 11, "C*": 11}, "sunlight_absorbed_by_an_opaque_piece_percent": 40, "daylight_through_a_10_nm_film_percent": 34, "absorption_of_a_small_sphere_in_water_um2_per_um3": {"400 to 700 nm": 18, "700 to 1350 nm": 4.6}, "mean_interband_ε2_from_800_to_2500_nm": 58}, "ground_state": {"method": "r²SCAN", "program": "dft", "energy_above_hull_meV_per_atom": 0, "magnetic_order": "none"}, "notes_on_the_results": {"notes": ["The mean ε₁ first rises through zero at 0.23 eV, but with an ε₂ of 179 that is too damped to count as a plasmon. The lowest zero that is sharp, or has little loss, is the plasmon at 13.94 eV.", "Up to 8 eV, the mean ε₂ of the transitions between bands has a local peak of 18 at 4.0 eV. It is already over 1 at 0.3 eV, the lowest energy that is looked at, so no onset is given. A clear window, in which it stays under 1 just above the plasmon, is looked for only where the plasmon lies under 5 eV.", "Between 0.5 and 5 eV, a small sphere of it in water absorbs with its most prominent peak at 2.52 eV, where its cross-section for each volume is 22 μm² per μm³ and ε is 1.1 + 10i. By 5 eV that cross-section has risen further, to 40. The sphere's plasmon needs ε₁ near −3.5 and a small ε₂."]}, "run_times": {"this_property": ["r²SCAN single point with independent-particle optics (4 atoms, 1,024 k-points, 36 empty bands, k·p interpolation between the k-points): 6.4 min on 4 vCPUs (AMD EPYC)."]}}